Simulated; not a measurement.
{"material": "amorphous SiO₂/largely crystalline HfO₂ with an oxide layer of 75% V and 25% W", "family": "dipole layers between amorphous silica and largely crystalline hafnia", "design": {"dopant": "W", "codopant": "V", "share": 75}, "added_cations_1e14_per_cm2": {"V": 5.44, "W": 1.81}, "method": "Learned potentials made this structure. NEP89 quenched the two films, and PET-MAD relaxed them, and then, with every mass set to 25 u, melted the middle of the stack at 5000 K, held it at 3200 K for 4.5 ps, cooled it to 1400 K in 9 ps and then to 100 K, and relaxed it. r²SCAN at 500 eV (PAW, Γ point, dipole correction) then relaxed it for up to 12 steps, towards 0.12 eV/Å. Atoms tagged 0 stayed where the potentials put them, and those tagged 2 moved as one body. The undoped stacks' and crystalline oxides' values were calculated beforehand in the DFT code, with the same PAW files. A threshold shift is the vacuum step of a blank, which is the same stack with a layer of HfO₂, less this stack's.", "check_against_measurements": "This method missed its check: for six elements, differences between mean shifts were 0.32 V off, where 0.25 was allowed and predicting no change gives 0.44. That supports a large change's direction, and not its size. The other quantities are unchecked. No measured shift was compared for V. No measured shift was compared for W.", "limits": "There is no silicon channel, gate metal or fixed charge, and the layer was put at the interface by hand. The potentials have no explicit long-range electrostatics. PET-MAD's energies favour large dipoles more than r²SCAN's do, so it probably exaggerates differences between layers. The slab's free faces can set its gap. The melt's height is fixed by an assumed volume for each oxide, which the added thickness mostly repeats.", "note": "This is one small glass. Its step scatters from glass to glass by 0.6 to 1.2 V, depending on the layer, so only the mean of many is a prediction. A state's shares are as the DFT code divides it among the atoms, and another division would give other shares.", "zero_of_the_shifts": "The blank only adds HfO₂ to HfO₂, which should shift nothing, yet its vacuum step lies 0.26 ± 0.05 V from that of the stack with no layer, for an unknown cause. So the zero of these shifts is unsure by about that much, and those from the blank were mostly more negative than the measured ones. This layer's mean shift is negative from the blank and positive from the stack with no layer, so the calculation doesn't show which way it moves a threshold.", "threshold_shift_of_all_cells_V": {"mean": -0.19, "standard_error": 0.072, "cells": 119, "mean_from_the_stack_with_no_layer": 0.081}, "r2SCAN": {"vacuum_step_hafnia_less_silica_eV": -1.292, "slab_gap_eV": 1.462, "highest_filled_state_shares": {"O": 0.94, "Si": 0.0, "Hf": 0.06, "V": 0.0, "W": 0.0}, "lowest_empty_state_shares": {"O": 0.26, "Si": 0.01, "Hf": 0.0, "V": 0.71, "W": 0.02}, "threshold_shift_V": -0.353, "largest_force_left_eV_per_angstrom": 0.1, "dopants": {"V": {"effective_coordination_number": 3.89, "oxygen_bond_angstrom": 1.729, "share_of_its_oxygens_on_Si": 0.09, "share_of_its_oxygens_on_Hf": 0.65}, "W": {"effective_coordination_number": 3.94, "oxygen_bond_angstrom": 1.772, "share_of_its_oxygens_on_Si": 0.0, "share_of_its_oxygens_on_Hf": 0.75}}, "Si_O_Si_bridges": 47, "oxygens_on_one_Si": 2, "O_O_bonds": 0}, "structure_from_the_learned_potentials": {"cell_angstrom": [10.5, 10.5, 30.0], "elements": "O Si Si O O Si Si O O Si O O Si O O O O O Si O O O O O O O O O Si O O Si O O O Si Si O O O Si O O O Si O O Si O O Si Si Si O Si O O O O Si O O Si Si Si O Si Si O O O O O O Hf O Hf Hf O O O O Hf Hf O Hf O O O O O O Hf Hf O O Hf Hf O O Hf O O Hf Hf O O O O Hf Hf O O Hf O O Hf O O O O O Hf O O Hf O Hf O Hf O O O O Hf O O O Hf O O O O Hf O O O O O O O O V O O O O O O O V O V W V O O O O W V O V", "tags": "01110100000101101000111101010101000000001111011110100011100101011101100111221122212122111222121122112212222111121121112212121211122222121122112111111111111111111111111111111", "positions_angstrom": [[0.079, 10.281, 7.591], [7.488, 2.999, 11.434], [6.819, 5.667, 10.601], [1.16, 3.461, 9.697], [1.404, 2.57, 7.388], [6.403, 3.261, 8.943], [5.028, 10.358, 6.956], [2.867, 2.865, 5.277], [10.083, 4.404, 7.611], [9.795, 4.608, 6.0], [2.537, 8.238, 8.36], [7.593, 2.653, 9.851], [1.362, 2.436, 5.766], [8.992, 8.169, 11.46], [4.788, 0.457, 11.026], [9.0, 10.304, 5.432], [7.508, 6.918, 9.845], [5.268, 10.115, 8.535], [1.043, 3.939, 8.187], [8.203, 4.44, 5.648], [8.771, 9.08, 8.97], [5.724, 6.286, 11.618], [0.687, 2.217, 11.868], [0.698, 8.881, 10.2], [4.459, 1.349, 6.652], [10.209, 10.356, 12.2], [0.972, 0.906, 5.376], [4.58, 8.444, 10.559], [0.024, 10.211, 5.954], [1.968, 4.635, 11.756], [4.045, 9.175, 6.423], [4.742, 2.057, 10.937], [6.815, 3.069, 7.432], [0.403, 8.743, 5.433], [2.076, 5.134, 7.793], [9.358, 0.05, 8.644], [3.682, 5.298, 8.014], [0.218, 3.483, 5.239], [10.279, 6.094, 5.55], [7.656, 1.917, 5.313], [4.619, 7.437, 11.814], [0.612, 7.967, 12.855], [7.703, 4.627, 11.514], [3.236, 2.48, 11.28], [0.621, 7.326, 6.173], [3.656, 5.413, 9.671], [5.932, 2.682, 11.887], [5.368, 9.779, 10.116], [6.882, 9.483, 10.589], [2.228, 7.192, 5.962], [10.439, 8.842, 11.67], [4.264, 2.882, 6.124], [7.805, 0.562, 6.178], [8.265, 0.832, 7.723], [9.92, 1.278, 11.511], [5.06, 2.477, 9.402], [6.231, 4.825, 9.34], [6.435, 10.212, 6.173], [4.238, 3.925, 7.381], [2.502, 5.816, 10.791], [4.31, 6.599, 7.261], [1.26, 6.456, 9.982], [3.308, 7.849, 6.971], [1.773, 3.149, 11.164], [1.131, 7.789, 9.055], [9.761, 0.952, 9.916], [7.058, 3.302, 5.861], [8.015, 8.398, 10.214], [3.139, 6.834, 11.86], [5.545, 3.432, 5.244], [0.199, 7.421, 7.757], [8.621, 2.074, 12.118], [9.747, 7.266, 21.092], [4.438, 7.26, 21.14], [4.194, 3.791, 23.235], [0.312, 3.794, 24.71], [5.858, 8.97, 20.626], [3.174, 7.259, 19.487], [5.609, 5.546, 22.752], [3.079, 5.541, 22.947], [2.754, 0.29, 24.758], [9.578, 0.318, 21.056], [6.857, 2.04, 24.336], [0.405, 5.56, 20.655], [8.331, 5.541, 22.947], [6.858, 9.04, 24.336], [6.51, 7.163, 17.793], [2.484, 2.058, 19.393], [2.007, 5.528, 18.858], [8.003, 7.289, 24.759], [5.562, 3.794, 24.707], [5.606, 2.044, 22.75], [3.338, 3.858, 19.455], [1.608, 9.038, 24.337], [5.173, 6.407, 15.469], [9.892, 3.757, 21.165], [1.608, 5.54, 24.338], [4.195, 7.291, 23.236], [2.67, 1.8, 15.358], [0.71, 7.162, 16.901], [1.608, 2.04, 24.335], [0.312, 0.294, 24.709], [5.177, 2.618, 18.908], [9.445, 3.791, 23.235], [9.444, 7.292, 23.236], [0.312, 7.295, 24.712], [0.357, 2.045, 22.752], [7.637, 1.643, 19.019], [1.788, 8.808, 18.97], [6.428, 2.606, 17.328], [6.052, 5.608, 20.77], [3.08, 9.04, 22.947], [7.092, 3.922, 20.65], [6.105, 2.225, 20.686], [8.004, 0.29, 24.758], [5.835, 8.835, 15.755], [0.263, 9.031, 17.233], [1.837, 3.962, 20.85], [2.753, 7.288, 24.76], [3.08, 2.043, 22.946], [6.963, 7.31, 20.68], [8.33, 9.042, 22.947], [2.109, 5.827, 16.625], [2.754, 3.79, 24.761], [1.714, 7.203, 20.872], [9.444, 0.292, 23.234], [4.448, 0.394, 20.956], [3.084, 0.101, 19.443], [7.036, 0.275, 21.069], [4.193, 0.292, 23.234], [5.562, 0.295, 24.708], [0.359, 5.545, 22.753], [8.33, 2.042, 22.946], [5.561, 7.294, 24.711], [0.411, 8.95, 20.619], [0.358, 9.044, 22.751], [9.758, 9.578, 18.976], [5.184, 2.898, 15.678], [6.859, 5.54, 24.337], [5.609, 9.044, 22.752], [1.596, 0.187, 20.809], [0.569, 4.295, 16.602], [8.004, 3.79, 24.76], [0.77, 2.2, 20.71], [1.58, 0.194, 17.402], [8.817, 9.073, 16.496], [10.418, 2.451, 18.783], [8.38, 3.313, 16.965], [2.706, 7.261, 14.818], [7.029, 0.924, 16.329], [7.746, 9.945, 14.03], [4.714, 5.611, 19.174], [3.531, 3.292, 15.734], [4.365, 8.947, 19.245], [9.658, 5.216, 18.891], [4.101, 0.675, 17.509], [4.876, 8.066, 13.319], [0.712, 9.472, 15.256], [2.922, 4.614, 14.927], [3.648, 6.932, 17.355], [5.415, 6.105, 17.402], [7.194, 9.485, 19.038], [2.936, 0.36, 16.374], [9.853, 3.83, 17.81], [4.448, 7.833, 14.981], [3.431, 9.434, 15.6], [3.24, 3.935, 17.305], [6.239, 4.628, 17.297], [2.475, 9.748, 13.212], [7.375, 9.78, 15.68], [8.214, 0.14, 19.694], [4.534, 3.753, 21.121], [1.685, 8.685, 14.08]]}, "structure_after_r2SCAN": {"cell_angstrom": [10.5, 10.5, 30.0], "elements": "O Si Si O O Si Si O O Si O O Si O O O O O Si O O O O O O O O O Si O O Si O O O Si Si O O O Si O O O Si O O Si O O Si Si Si O Si O O O O Si O O Si Si Si O Si Si O O O O O O Hf O Hf Hf O O O O Hf Hf O Hf O O O O O O Hf Hf O O Hf Hf O O Hf O O Hf Hf O O O O Hf Hf O O Hf O O Hf O O O O O Hf O O Hf O Hf O Hf O O O O Hf O O O Hf O O O O Hf O O O O O O O O V O O O O O O O V O V W V O O O O W V O V", "tags": "01110100000101101000111101010101000000001111011110100011100101011101100111221122212122111222121122112212222111121121112212121211122222121122112111111111111111111111111111111", "positions_angstrom": [[0.079, 10.281, 7.591], [7.493, 2.974, 11.433], [6.882, 5.649, 10.6], [1.173, 3.484, 9.701], [1.404, 2.57, 7.388], [6.406, 3.259, 8.942], [5.028, 10.358, 6.956], [2.867, 2.865, 5.277], [10.083, 4.404, 7.611], [9.795, 4.608, 6.0], [2.537, 8.238, 8.36], [7.583, 2.628, 9.85], [1.362, 2.436, 5.766], [9.041, 8.231, 11.509], [4.826, 0.439, 11.017], [9.0, 10.304, 5.432], [7.634, 6.884, 9.886], [5.268, 10.115, 8.535], [1.043, 3.939, 8.187], [8.203, 4.44, 5.648], [8.778, 9.085, 8.991], [5.78, 6.288, 11.592], [0.681, 2.281, 11.869], [0.709, 8.89, 10.175], [4.459, 1.349, 6.652], [10.328, 10.398, 12.178], [0.972, 0.906, 5.376], [4.587, 8.404, 10.458], [0.024, 10.211, 5.954], [2.03, 4.643, 11.762], [4.045, 9.175, 6.423], [4.747, 2.038, 10.929], [6.815, 3.069, 7.432], [0.403, 8.743, 5.433], [2.076, 5.134, 7.793], [9.358, 0.05, 8.644], [3.682, 5.298, 8.014], [0.218, 3.483, 5.239], [10.279, 6.094, 5.55], [7.656, 1.917, 5.313], [4.691, 7.456, 11.754], [0.742, 8.045, 12.845], [7.734, 4.595, 11.52], [3.236, 2.451, 11.26], [0.621, 7.326, 6.173], [3.683, 5.418, 9.67], [5.935, 2.665, 11.884], [5.382, 9.757, 10.099], [6.88, 9.424, 10.609], [2.228, 7.192, 5.962], [10.507, 8.879, 11.667], [4.264, 2.882, 6.124], [7.805, 0.562, 6.178], [8.265, 0.832, 7.723], [9.952, 1.302, 11.499], [5.059, 2.487, 9.401], [6.278, 4.829, 9.335], [6.435, 10.212, 6.173], [4.238, 3.925, 7.381], [2.555, 5.836, 10.808], [4.31, 6.599, 7.261], [1.305, 6.475, 10.011], [3.308, 7.849, 6.971], [1.797, 3.169, 11.16], [1.141, 7.783, 9.051], [9.774, 0.96, 9.91], [7.058, 3.302, 5.861], [8.062, 8.39, 10.249], [3.222, 6.84, 11.887], [5.545, 3.432, 5.244], [0.199, 7.421, 7.757], [8.632, 2.056, 12.103], [10.278, 7.722, 20.881], [4.962, 7.719, 20.933], [4.719, 4.255, 23.034], [0.837, 4.258, 24.508], [6.382, 9.417, 20.426], [3.69, 7.726, 19.281], [6.134, 6.01, 22.551], [3.605, 6.005, 22.746], [3.279, 0.754, 24.556], [10.091, 0.77, 20.859], [7.382, 2.504, 24.134], [0.929, 6.018, 20.446], [8.856, 6.005, 22.746], [7.383, 9.503, 24.134], [6.984, 7.654, 17.565], [3.014, 2.512, 19.176], [2.534, 5.98, 18.674], [8.528, 7.753, 24.558], [6.088, 4.258, 24.506], [6.132, 2.508, 22.549], [3.864, 4.309, 19.252], [2.134, 9.502, 24.136], [5.625, 6.747, 15.294], [10.426, 4.217, 20.954], [2.133, 6.004, 24.136], [4.72, 7.755, 23.035], [3.23, 2.207, 15.116], [1.199, 7.566, 16.785], [2.133, 2.504, 24.134], [0.838, 0.758, 24.507], [5.704, 3.063, 18.699], [9.971, 4.255, 23.034], [9.97, 7.756, 23.034], [0.837, 7.759, 24.51], [0.883, 2.508, 22.55], [8.171, 2.106, 18.845], [2.311, 9.283, 18.766], [6.963, 3.061, 17.138], [6.575, 6.063, 20.575], [3.606, 9.504, 22.746], [7.615, 4.378, 20.474], [6.628, 2.686, 20.494], [8.529, 0.753, 24.557], [6.284, 9.176, 15.452], [0.738, 9.438, 17.052], [2.374, 4.42, 20.654], [3.278, 7.752, 24.559], [3.605, 2.506, 22.745], [7.486, 7.764, 20.486], [8.855, 9.505, 22.746], [2.599, 6.241, 16.435], [3.279, 4.254, 24.56], [2.242, 7.67, 20.667], [9.969, 0.756, 23.033], [4.975, 0.86, 20.749], [3.616, 0.563, 19.249], [7.564, 0.734, 20.898], [4.718, 0.755, 23.033], [6.087, 0.759, 24.507], [0.884, 6.009, 22.552], [8.856, 2.506, 22.744], [6.087, 7.758, 24.51], [0.934, 9.414, 20.418], [0.884, 9.508, 22.55], [10.269, 10.029, 18.787], [5.736, 3.365, 15.5], [7.384, 6.004, 24.136], [6.134, 9.508, 22.551], [2.117, 0.653, 20.605], [1.111, 4.705, 16.382], [8.529, 4.254, 24.558], [1.306, 2.671, 20.51], [2.029, 0.613, 17.096], [9.274, 9.471, 16.334], [10.956, 2.884, 18.583], [8.916, 3.702, 16.74], [3.076, 7.575, 14.72], [7.44, 1.275, 16.246], [8.217, 10.437, 13.925], [5.234, 6.069, 18.971], [4.068, 3.71, 15.534], [4.89, 9.403, 19.045], [10.184, 5.619, 18.672], [4.566, 1.063, 17.303], [5.091, 8.261, 13.14], [1.131, 9.784, 15.038], [3.467, 4.996, 14.693], [4.161, 7.379, 17.137], [5.93, 6.538, 17.22], [7.704, 9.951, 18.848], [3.427, 0.757, 16.131], [10.386, 4.242, 17.586], [4.854, 8.171, 14.854], [3.899, 9.825, 15.347], [3.768, 4.394, 17.098], [6.818, 5.094, 17.152], [2.715, 9.802, 12.889], [7.813, 10.164, 15.547], [8.724, 0.602, 19.522], [5.062, 4.213, 20.914], [1.951, 8.843, 13.885]]}, "run_times": ["melt and quench of 2 cells with the learned potential PET-MAD, 64 runs (173 atoms): 3,516 to 6,441 s each on 4 vCPUs (AMD EPYC).", "r²SCAN relaxation, 128 runs (173 atoms): 107 to 1,546 s each on 16 vCPUs (AMD EPYC, Intel Xeon).", "HSE06 single point, 4 runs (173 atoms): 647 to 3,188 s each on 16 vCPUs (AMD EPYC, Intel Xeon)."]}